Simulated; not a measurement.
{"title": "HF breaking the Si–O back bond of (*O)₂SiF₂, on α-quartz SiO₂(0001) with 9.7 F per nm²", "sort": "cleavage of a back bond", "process": "chemical etching, by neutral molecules or atoms in a vacuum, with no ions, light or solvent", "equation": "(*O)₂SiF₂ + HF(g) → (*O)SiF₃ + *OH", "notation": "A star marks an atom that is bound to the rest of the solid, a dot a dangling bond, and (g) one molecule or atom in the gas.", "surface": "α-quartz SiO₂(0001) with 9.7 F per nm².", "molecules": ["HF, hydrogen fluoride"], "series": [{"series": "A molecule breaks one of a surface atom's bonds (the proton's relay: none; the surface: α-quartz SiO₂(0001) with 9.7 F per nm²; the site: 1; the bond: to *O (a back bond); the atom's end groups: F₂; the atom's bonds to the solid: 2)", "what_changes": "the etchant", "here": "HF"}, {"series": "A molecule breaks one of a surface atom's bonds (the etchant: HF; the surface: α-quartz SiO₂(0001) with 9.7 F per nm²; the site: 1; the bond: to *O (a back bond); the atom's end groups: F₂; the atom's bonds to the solid: 2)", "what_changes": "the proton's relay", "here": "none"}, {"series": "A molecule breaks one of a surface atom's bonds (the etchant: HF; the proton's relay: none; the atom's end groups: F₂; the atom's bonds to the solid: 2; the kind of bond: one to the solid)", "what_changes": "the surface and its site", "here": "α-quartz SiO₂(0001) with 9.7 F per nm²; site 1; (*O)₂SiF₂; bond to *O (a back bond)"}, {"series": "A molecule breaks one of a surface atom's bonds (the etchant: HF; the proton's relay: none; the surface: α-quartz SiO₂(0001) with 9.7 F per nm²; the site: 1; the atom's end groups at first: F₂; the kind of bond: one to the solid; the earlier steps' gas: HF)", "what_changes": "the number of earlier steps on that atom", "here": "0, (*O)₂SiF₂, bond to *O (a back bond)"}], "method": {"slab": "The slab was cut from the bulk crystal, with five planes of Si. Its lowest layers are held at the bulk's places, and their cut bonds are capped with OH. Its top was annealed with the learned potential PET-MAD-S 1.6, and r²SCAN+rVV10 then chose among several forms. For this record DFT relaxed all but the 56 held atoms of the slab's 133 (Si₃₅H₁₄O₇₀F₁₄), in a periodic cell of 12.88 by 12.88 Å at 120° (1.44 nm²) that is 25 Å high. The cell's sides and the held atoms' places were set beforehand, with our DFT code, another plane-wave PAW code.", "dft": "Plane-wave PAW DFT in VASP 6.6.1, with a cutoff of 500 eV, the Γ point alone, Gaussian smearing of 0.01 eV and a dipole correction. Each gas is one molecule in a box, at the same cutoff. The PAW datasets are VASP's F_GW_new, H_GW, O_GW_new and Si, whose projectors are applied in real space on slabs. Structures were converged on r²SCAN+rVV10's own forces, to 0.03 eV/Å unless a doubt says otherwise, by our optimiser, in which a learned potential only chooses the next point. Each energy is then a single point from a fresh start, with its total moment held at a whole number. Where a closed shell on a slab had orbitals that polarise easily, or a narrow gap, a start with opposed moments was tried too, and a triplet if that won, if the gap was narrow or, in r²SCAN+rVV10, if one atom had filled and empty levels close together. A molecule with a small gap was tried at other total moments. Other methods began from r²SCAN+rVV10's moments, and on a slab kept an open shell's total. The lowest state is given, and that search can miss a lower one. The values in HSE06-D3(BJ), rev-vdW-DF2 and RPBE are such single points on r²SCAN+rVV10's structures, and not those methods' own minima or saddles. RPBE has no dispersion term, so can put a state that dispersion binds, as it does a large adsorbed molecule, far too high. Short launches in RPBE start each run, seed its spins, and print the charges of r²SCAN+rVV10's orbitals, which they then hold still. Their energies and forces, of which VASP can warn, aren't used. HSE06's exact exchange is on VASP's coarser grid (PRECFOCK = Fast), which by an estimate puts about 1% of such cases off by 0.02 to 0.05 eV, or over 10% of a small value.", "search": "Paths were searched with the potential PET-MAD (PET-MAD-S 1.6, learned from r²SCAN without spin), with D3(BJ) added. From 2 choices of reacting atoms it relaxed 102 poses with the bonds half made, tried to climb from 8 of them to saddles, and drove the bonds from 10 other starts, and found 18 paths, repeats included. 4 of the lowest paths were then tried in DFT. The record gives one that runs downhill from the gas if there is one, and otherwise the lowest, preferring those without side reactions. Each saddle has a negative curvature in DFT, and was followed down on both sides. A lower path, or another reaction altogether, may exist. Any barrier between the gas and the path's start wasn't searched for in DFT. Beside those counts, a second search from 28 new starts, with another learned potential, offered DFT two further paths. The path that is given came from it. The lowest product was also sought by a second search, from new starts.", "clusters": "A value “on a cluster” is the slab's in HSE06-D3(BJ), plus the named method's less HSE06-D3(BJ)'s on H5F3O2Si2, which is cut from each structure around the reacting atoms, with H on its 4 cut bonds. A gas is its own cluster. Those runs are PySCF's, all-electron and scalar-relativistic (X2C), with density fitting and no counterpoise correction. The functionals are in x2c-TZVPPall with added diffuse functions, and the VV10 and rVV10 terms are evaluated on densities that were converged without them. CCSD(T) is on restricted Hartree–Fock orbitals in x2c-TZVPPall, with a frozen core, and without the empty natural orbitals that MP2 and HSE06 hardly fill. MP2 adds those orbitals and the step to x2c-QZVPPall with diffuse functions, without extrapolating. Whatever the cluster leaves out, such as most of a molecule's binding by dispersion, stays the hybrid's. As a test of the cut, the change from r²SCAN+rVV10 to HSE06-D3(BJ) in the barrier differs by 0.01 eV between cluster and slab, or 1% of that value. In six steps of deposition, ωB97M-V's values on a cluster lay a mean 0.07 eV (6%) from its values on the whole slab in our DFT code, mostly binding more, and 0.19 eV (25%) for one adsorption.", "zero_point_terms": "They are harmonic, from the vibrations of 8 atoms at and around the reacting bonds, with all the others held. DFT's are from central differences of 0.03 Å, which soften the turning of an X–H, so that a free H₂'s or HF's reads up to about 200i cm⁻¹. "}, "known_errors": ["Where 17 saddles from the same search were set against experiments, mostly for small molecules on silicon and metals, r²SCAN+rVV10's energy from the gas was off by 0.38 eV on average (70% of their mean size), and too low in 16. Against seven measured activation energies of eliminations from silanes, halodisilanes and germanes in the gas, r²SCAN+rVV10 with zero-point terms was off by 0.18 eV on average (8%), and missed our mark on the changes between like reactions (0.28 eV off, or about 100% of their mean size). On those molecules ωB97M-V (7%) and CCSD(T) (5%) met our marks. The highest step of one atom's removal didn't predict the measured activation energies of eight whole etches of Si and SiO₂, and missed our mark. Three of those, all by halogens or their atoms, had a stage for which no path to a stable product was found, and the other five were off by 0.8 eV on average (about 80%). These checks, and any counts of repeated searches, are from calculations in our DFT code, another code. The quickest 26 of 28 steps that were searched afresh in both codes had the same sort of outcome, though in one a search found only a part of the path. Their r²SCAN+rVV10 barriers and other energies differed by a mean 0.018 eV (under 2%), and by at most 0.05 eV but for two reaction energies (0.13 and 0.28 eV), whose searches probably found different products. The other 2 weren't compared.", "In a random 44 steps with a whole barrier, a harder search from another seed moved that by a mean 0.04 eV (3%), and lowered no highest saddle by over 0.05 eV, but in two it found only a barrier 0.3 or 0.5 eV (5 or 48%) higher. Of eight with a partial or stray path, it lowered one by 1.05 eV (75% of those barriers' mean). Of 11 with no barrier, it gave a saddle in one. ", "Energies are electronic ones, extrapolated to no smearing, with no zero-point, thermal or entropy terms and no spin–orbit coupling. They hold for this slab and coverage, and the slab's size wasn't varied for this case."], "reacting_bonds": {"mechanism_searched": "The reacting Si atom gains F, and the O atom from which it parts gains H.", "site_and_mechanism": "directly", "bonds_to_form": ["Si85–F134", "O78–H135"], "bonds_to_break": ["F134–H135", "Si85–O78"]}, "outcome": "One saddle was found on the path.", "values": [{"quantity": "barrier", "definition": "The energy of the saddle less that of the path's start.", "eV": {"r²SCAN+rVV10": 1.15, "CCSD(T) on a cluster": 1.37, "HSE06-D3(BJ)": 1.23, "rev-vdW-DF2": 1.08, "RPBE": 1.26, "ωB97M-V on a cluster": 1.26}, "agreement": "The slab's 3 methods with dispersion span 0.15 eV, or 13% of r²SCAN+rVV10's value.", "zero_point_term_to_add_eV": {"r²SCAN+rVV10": -0.06}}, {"quantity": "saddle's energy from the gas", "definition": "The energy of the saddle less that of the reactants apart. It's negative where the saddle lies below the gas's level.", "eV": {"r²SCAN+rVV10": 0.83, "CCSD(T) on a cluster": 1.13, "HSE06-D3(BJ)": 1.0, "rev-vdW-DF2": 0.85, "RPBE": 1.26, "ωB97M-V on a cluster": 1.01}, "agreement": "The slab's 3 methods with dispersion agree on the sign, and span 0.17 eV, or 20% of r²SCAN+rVV10's value. RPBE, without dispersion, has the same sign as r²SCAN+rVV10.", "zero_point_term_to_add_eV": {"r²SCAN+rVV10": 0.01}}, {"quantity": "reverse barrier", "definition": "The energy of the saddle less that of the path's end.", "eV": {"r²SCAN+rVV10": 0.94, "CCSD(T) on a cluster": 1.1, "HSE06-D3(BJ)": 0.97, "rev-vdW-DF2": 0.85, "RPBE": 0.99, "ωB97M-V on a cluster": 1.02}, "agreement": "The slab's 3 methods with dispersion span 0.12 eV, or 13% of r²SCAN+rVV10's value.", "zero_point_term_to_add_eV": {"r²SCAN+rVV10": -0.08}}, {"quantity": "adsorption energy", "definition": "The energy of the path's start less that of the reactants apart. It's negative where the gas binds, before it reacts. Only places near the reacting sites were searched.", "eV": {"r²SCAN+rVV10": -0.32, "CCSD(T) on a cluster": -0.24, "HSE06-D3(BJ)": -0.23, "rev-vdW-DF2": -0.23, "RPBE": 0.0, "ωB97M-V on a cluster": -0.26}, "agreement": "The slab's 3 methods with dispersion agree on the sign, and span 0.09 eV, or 28% of r²SCAN+rVV10's value.", "zero_point_term_to_add_eV": {"r²SCAN+rVV10": 0.06}}, {"quantity": "reaction energy", "definition": "The energy of the path's end less that of the reactants apart. It's negative where the step releases energy. The product is the minimum in which this path ends, and may not be the lowest.", "eV": {"r²SCAN+rVV10": -0.11, "CCSD(T) on a cluster": 0.03, "HSE06-D3(BJ)": 0.03, "rev-vdW-DF2": 0.0, "RPBE": 0.27, "ωB97M-V on a cluster": -0.01}, "agreement": "The slab's 3 methods with dispersion lie on both sides of zero, and span 0.14 eV, or 127% of r²SCAN+rVV10's value. RPBE, without dispersion, has the opposite sign to r²SCAN+rVV10.", "zero_point_term_to_add_eV": {"r²SCAN+rVV10": 0.09}}, {"quantity": "reaction energy to the lowest product found", "definition": "The same equation's energy, to the lowest product of a separate search over sites and conformers, which a learned potential proposed and DFT relaxed. No path to that product was calculated. This case's series take this value. Its route or site: directly. In it O77 is bonded to H135 and Si70; Si85 is bonded to F133, F134, F120 and O78; F134 is bonded to Si85; H135 is bonded to O77.", "eV": {"r²SCAN+rVV10": -0.44, "HSE06-D3(BJ)": -0.28, "rev-vdW-DF2": -0.32, "RPBE": -0.09}, "agreement": "The slab's 3 methods with dispersion agree on the sign, and span 0.16 eV, or 36% of r²SCAN+rVV10's value. RPBE, without dispersion, has the same sign as r²SCAN+rVV10."}], "rate_constants": {"about": "log₁₀ of rates in s⁻¹ over one saddle at one site, by harmonic transition-state theory. Each takes its method's energies, and r²SCAN+rVV10's quantum vibrations of the atoms that the zero-point terms cover, with those under 50 cm⁻¹ raised to that. The spread is that of the methods with dispersion. It isn't the whole error, since tunnelling, other paths, anharmonic motion and the other atoms' entropy are left out. None is given where a barrier is too low for the theory, or from a molecule that the method binds by under 3kT. They haven't been checked against measurements, and aren't rates of growth or etching.", "tables": [{"of": "From the gas over the saddle. It's for a free site and an ideal gas at 1 Torr, and holds while adsorbed molecules mostly desorb again. None is given where they would mostly fill the site.", "rates": [{"celsius": 25, "log10_per_second": {"r²SCAN+rVV10": -11.1, "CCSD(T) on a cluster": -16.3, "HSE06-D3(BJ)": -14.0, "rev-vdW-DF2": -11.4, "RPBE": -18.4, "ωB97M-V on a cluster": -14.1}, "spread_in_decades": 5.2}, {"celsius": 250, "log10_per_second": {"r²SCAN+rVV10": -5.3, "CCSD(T) on a cluster": -8.2, "HSE06-D3(BJ)": -6.9, "rev-vdW-DF2": -5.4, "RPBE": -9.4, "ωB97M-V on a cluster": -7.0}, "spread_in_decades": 2.9}, {"celsius": 600, "log10_per_second": {"r²SCAN+rVV10": -2.1, "CCSD(T) on a cluster": -3.8, "HSE06-D3(BJ)": -3.1, "rev-vdW-DF2": -2.2, "RPBE": -4.6, "ωB97M-V on a cluster": -3.1}, "spread_in_decades": 1.7}]}, {"of": "From the path's start over the saddle. The molecule can desorb instead, so this doesn't rank gases by how readily they react.", "rates": [{"celsius": 25, "log10_per_second": {"r²SCAN+rVV10": -6.4, "CCSD(T) on a cluster": -10.2, "HSE06-D3(BJ)": -7.9, "rev-vdW-DF2": -5.3, "RPBE": null, "ωB97M-V on a cluster": -8.4}, "spread_in_decades": 4.9}, {"celsius": 250, "log10_per_second": {"r²SCAN+rVV10": 1.3, "CCSD(T) on a cluster": -0.8, "HSE06-D3(BJ)": 0.5, "rev-vdW-DF2": 2.0, "RPBE": null, "ωB97M-V on a cluster": 0.2}, "spread_in_decades": 2.8}, {"celsius": 600, "log10_per_second": {"r²SCAN+rVV10": 5.4, "CCSD(T) on a cluster": null, "HSE06-D3(BJ)": null, "rev-vdW-DF2": null, "RPBE": null, "ωB97M-V on a cluster": null}}]}, {"of": "Backwards from the path's end over the saddle.", "rates": [{"celsius": 25, "log10_per_second": {"r²SCAN+rVV10": -2.2, "CCSD(T) on a cluster": -4.9, "HSE06-D3(BJ)": -2.5, "rev-vdW-DF2": -0.5, "RPBE": -2.9, "ωB97M-V on a cluster": -3.4}, "spread_in_decades": 4.4}, {"celsius": 250, "log10_per_second": {"r²SCAN+rVV10": 4.0, "CCSD(T) on a cluster": 2.5, "HSE06-D3(BJ)": 3.8, "rev-vdW-DF2": 5.0, "RPBE": 3.6, "ωB97M-V on a cluster": 3.3}, "spread_in_decades": 2.5}, {"celsius": 600, "log10_per_second": {"r²SCAN+rVV10": 7.3, "CCSD(T) on a cluster": 6.4, "HSE06-D3(BJ)": 7.2, "rev-vdW-DF2": 7.9, "RPBE": 7.1, "ωB97M-V on a cluster": 6.9}, "spread_in_decades": 1.5}]}]}, "states": {"about": "All of these are r²SCAN+rVV10's, unless a key names another method. An atom's number is its place in the cell, and a bonded neighbour is any atom within about 1.3 times the sum of the covalent radii, which at a saddle can be a mere contact. Energies count from the surface before the step, with any arriving gas far away. An imaginary wavenumber is from DFT's curvature along a direction that the optimiser's model gave, so its size is roughly a lower limit. Stiff vibrations are the harmonic ones above 1300 cm⁻¹, of the atoms around the reacting bonds alone. A slab's gap and edges are those of the whole thin slab at its k-points, surface states and underside included, so they aren't the material's own. Where a molecule has no bound empty level, its LUMO is a state of its box. The dipole is the whole cell's, and is positive where its positive end is on top. Bader's charges are from VASP's smooth valence density, in basins that critic2 found, and in tests lay up to 0.23 e from those of our DFT code (about 6% of Si's, and 10% of H's). ", "in_order": [{"state": "the surface before the step", "is": "a minimum", "lengths_Å": {"Si85–O78": 1.6}, "bonded_neighbours_Å": {"O78": "Si85 1.60, Si66 1.61", "Si85": "F120 1.56, F133 1.57, O78 1.60, O77 1.61"}, "bader_charges_e": {"O78": -1.62, "Si85": 3.27}, "gap_eV": {"r²SCAN+rVV10": 6.57, "HSE06-D3(BJ)": 7.75}, "band_edges_from_the_vacuum_eV": {"r²SCAN+rVV10": {"highest_filled": -9.36, "lowest_empty": -2.79}, "HSE06-D3(BJ)": {"highest_filled": -10.33, "lowest_empty": -2.58}}, "dipole_e_Å": -0.83, "angles_deg": {"Si85–O78–Si66": 142}}, {"state": "the arriving gas", "is": "a molecule of HF", "lengths_Å": {"F134–H135": 0.92}, "stiff_vibrations_per_cm": [4055], "bonded_neighbours_Å": {"F134": "H135 0.92", "H135": "F134 0.92"}, "bader_charges_e": {"F134": -0.77, "H135": 0.77}, "homo_lumo_gap_eV": {"r²SCAN+rVV10": 9.72, "HSE06-D3(BJ)": 10.73}}, {"state": "the path's start", "is": "a minimum", "energy_eV": -0.32, "lengths_Å": {"Si85–F134": 2.92, "O78–H135": 3.04, "F134–H135": 0.93, "Si85–O78": 1.6}, "stiff_vibrations_per_cm": [3889], "bonded_neighbours_Å": {"O78": "Si85 1.60, Si66 1.61", "Si85": "F120 1.56, F133 1.58, O78 1.60, O77 1.62", "F134": "H135 0.93", "H135": "F134 0.93"}, "bader_charges_e": {"O78": -1.62, "Si85": 3.28, "F134": -0.8, "H135": 0.79, "sum over the atoms from the gas": 0.0}, "gap_eV": {"r²SCAN+rVV10": 6.57, "HSE06-D3(BJ)": 7.75}, "dipole_e_Å": -0.88}, {"state": "the saddle", "is": "a saddle", "energy_eV": 0.83, "lengths_Å": {"Si85–F134": 1.82, "O78–H135": 1.14, "F134–H135": 1.24, "Si85–O78": 1.76}, "angles_deg": {"H135–F134–Si85": 77, "O78–Si85–F134": 73, "F134–H135–O78": 128, "Si85–O78–H135": 82}, "imaginary_wavenumber_per_cm": 676, "stiff_vibrations_per_cm": [2057], "bonded_neighbours_Å": {"O78": "H135 1.14, Si66 1.66, Si85 1.76", "Si85": "F120 1.58, F133 1.59, F134 1.82, O77 1.67, O78 1.76", "F134": "H135 1.24, Si85 1.82", "H135": "O78 1.14, F134 1.24"}, "bader_charges_e": {"O78": -1.56, "Si85": 3.29, "F134": -0.78, "H135": 0.7, "sum over the atoms from the gas": -0.09}, "gap_eV": {"r²SCAN+rVV10": 6.55, "HSE06-D3(BJ)": 7.73}, "dipole_e_Å": -0.92}, {"state": "the path's end", "is": "a minimum", "energy_eV": -0.11, "lengths_Å": {"Si85–F134": 1.56, "O78–H135": 0.96, "F134–H135": 3.24, "Si85–O78": 2.72}, "stiff_vibrations_per_cm": [3763], "bonded_neighbours_Å": {"O78": "H135 0.96, Si66 1.62", "Si85": "F134 1.56, F120 1.57, F133 1.58, O77 1.62", "F134": "Si85 1.56", "H135": "O78 0.96"}, "bader_charges_e": {"O78": -1.47, "Si85": 3.28, "F134": -0.82, "H135": 0.68, "sum over the atoms from the gas": -0.14}, "gap_eV": {"r²SCAN+rVV10": 6.56, "HSE06-D3(BJ)": 7.74}, "dipole_e_Å": -0.87}]}, "structures": {"about": "Positions in Å of the reacting groups and the atoms that hold them, with the vacuum along +z. The minima and saddles are r²SCAN+rVV10's. The slab is periodic in its plane, so two bonded atoms may be printed a cell apart.", "the path's start": "Si66 -2.34 12.12 12.48; O77 -5.04 10.06 13.09; O78 -2.73 11.09 13.65; Si85 -3.93 10.23 14.26; F120 -4.62 10.90 15.49; F133 -3.38 8.82 14.68; F134 -1.95 10.79 16.33; H135 -1.18 10.31 16.15", "the saddle": "Si66 -2.36 12.13 12.46; O77 -4.93 10.10 13.05; O78 -2.75 11.11 13.71; Si85 -4.03 10.14 14.45; F120 -5.13 10.75 15.40; F133 -3.68 8.60 14.59; F134 -2.79 10.49 15.75; H135 -2.31 11.05 14.75", "the path's end": "Si66 -2.32 12.10 12.45; O77 -5.18 9.88 13.42; O78 -2.59 11.00 13.59; Si85 -4.59 9.73 14.92; F120 -5.61 8.93 15.82; F133 -3.28 8.86 14.92; F134 -4.39 11.10 15.63; H135 -2.01 10.23 13.61"}, "notes_on_the_results": {"doubts": ["Its highest filled level lies at its back."]}, "run_times": ["search for the lowest product with the learned potential PET-MAD and D3(BJ) (135 atoms): 502 s on 16 vCPUs (AMD EPYC).", "search for the step's paths with the learned potential PET-MAD and D3(BJ) (135 atoms): 2,526 s on 16 vCPUs (AMD EPYC).", "starts for a second search with the learned potential PET-MAD and D3(BJ) (135 atoms): 579 s on 8 vCPUs (AMD EPYC).", "searches for saddles and their ends with a learned potential, and not DFT (135 atoms): 40 s on one shared H100.", "single points on a second search's paths with the learned potential PET-MAD and D3(BJ) (135 atoms): 110 s on 4 vCPUs (AMD EPYC).", "first guesses at the step's saddles with the learned potential PET-MAD and D3(BJ) (135 atoms): 544 s on 16 vCPUs (AMD EPYC).", "relaxations with a learned potential, and not DFT (135 atoms): 24 s on one shared H100.", "checks of the proposed structures with the learned potential PET-MAD and D3(BJ) (135 atoms): 19 s on 8 vCPUs (AMD EPYC).", "single points of a molecule or a capped cluster in HSE06-D3(BJ), ωB97M-V, r²SCAN+rVV10, in a triple-zeta basis, in PySCF, 5 runs (2 to 12 atoms): 10 to 91 s each on 8 vCPUs (AMD EPYC, Intel Xeon).", "CCSD(T) of a molecule or a capped cluster in a triple-zeta basis, with MP2 in a quadruple-zeta one, in PySCF, 2 runs (2 to 10 atoms): 10 to 114 s each on 8 vCPUs (AMD EPYC).", "CCSD(T) of a molecule or a capped cluster in a triple-zeta basis, with MP2 in a quadruple-zeta one, in PySCF, 3 runs (12 atoms): 178 to 218 s each on 16 vCPUs (AMD EPYC, Intel Xeon)."]}